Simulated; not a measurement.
{"formula": "Lu7Pd2Te2", "space_group": "Imm2", "property": "relaxed structure and formation energy", "method": {"name": "r²SCAN", "program": "dft", "known_error": "On alloys and other crystals with few anions or none in our tests, it missed measured formation enthalpies by 0.05 eV per atom and volumes by 1.5% on average. Its competing phases and elements may have used any of our builds. Put on one zero, their energies agreed within 0.13 meV per atom in nine of ten, but about one magnetic run in fifty ended in another state."}, "notes": ["A learned potential took the relaxation's first steps, and DFT finished it. No distortion of lower symmetry was looked for, except any that an order of spins or orbitals brings, so the crystal may be unstable against one.", "The values with spin–orbit coupling rest on a further run, with no atom moved. All the others leave it out.", "The hull is built from a list of measured and predicted phases of these elements, in the same method. Most of those were relaxed by a learned potential and then loosely by DFT, which in a few left the potential's cell as it was.", "In our tests the cohesive energies of 22 transition metals missed by 0.4 eV per atom on average, and a compound carries its elements' errors in proportion.", "The states at the Fermi level are averaged over about 0.1 eV.", "A label such as Lu1 counts that element's sites, in the structure's order.", "The formation energy is relative to hcp Lu (ferromagnetic in r²SCAN, unlike the real metal; the moments lower that metal by about 25 meV per Lu atom), fcc Pd (ferromagnetic in r²SCAN, unlike the real metal; the moments lower that metal by about 10 meV per Pd atom) and trigonal Te.", "Our list of phases has no other structure of this formula, so none was compared."], "values": {"formation_energy_eV_per_atom": -0.881, "energy_above_hull_meV_per_atom": 0, "cohesive_energy_eV_per_atom": 4.79, "band_gap_eV": 0.0, "states_at_fermi_level_per_eV_per_atom": 0.77, "unenhanced_sommerfeld_coefficient_mJ_per_K2_per_mol_of_atoms": 1.8, "density_g_per_cm3": 10.05, "volume_Å3_per_atom": 25.43, "magnetic_order": "none", "formation_energy_with_spin_orbit_eV_per_atom": -0.877, "band_gap_with_spin_orbit_eV": 0.0, "states_at_fermi_level_with_spin_orbit_per_eV_per_atom": 0.76, "dimensions_of_bonding": 3, "is_polar": true, "nearest_neighbours_Å": {"Lu–Pd": 2.79, "Lu–Te": 3.05}, "neighbours": {"Lu1": "3 Te (2 at 3.16 and 1 at 3.23 Å), 10 Lu (4 at 3.60, 4 at 3.66 and 2 at 3.89 Å) and 2 Pd at 3.66 Å", "Lu2": "2 Pd at 2.80 Å, 3 Te (1 at 3.05 and 2 at 3.12 Å) and 3 Lu (1 at 3.45 and 2 at 3.46 Å)", "Lu3": "3 Pd (2 at 2.79 and 1 at 3.14 Å), 1 Te at 3.09 Å and 8 Lu at 3.44 to 3.60 Å", "Lu4": "3 Pd (2 at 2.87 and 1 at 3.67 Å), 2 Te at 3.09 Å and 6 Lu at 3.44 to 3.71 Å", "Pd": "9 Lu (7 at 2.79 to 3.14 and 2 at 3.66 to 3.67 Å)", "Te1": "7 Lu (2 at 3.05, 4 at 3.09 and 1 at 3.23 Å)", "Te2": "8 Lu (2 at 3.09, 4 at 3.12 and 2 at 3.16 Å)"}, "shortest_distances_of_other_pairs_Å": {"Pd–Pd": 3.89}, "lowest_mixture_of_other_formulas": [{"formula": "Lu6PdTe2", "space_group": "Pnma", "share_of_atoms": 0.818, "formation_energy_eV_per_atom": -0.851, "structure_is_by_analogy": true}, {"formula": "LuPd", "space_group": "Pnma", "share_of_atoms": 0.182, "formation_energy_eV_per_atom": -0.948, "structure_is_by_analogy": true}], "energy_above_that_mixture_meV_per_atom": -12}, "measured": ["Measured at an unlisted temperature: a = 3.884 Å, b = 15.190 Å and c = 9.448 Å (Chen and Corbett, Inorganic Chemistry 43, 3371, 2004; COD 4344166). The relaxed volume is 0.4% larger. In the measured cell, the relaxed fractional coordinates put every atom within 0.03 Å of its measured place.", "Measured: volume 25.34 Å³/atom (diffraction)."], "structure": {"cell": {"a": 3.888, "b": 15.203, "c": 9.466}, "sites": [["Lu", "2a", 0, 0, 0], ["Lu", "4d", 0, 0.1306, 0.4135], ["Lu", "4d", 0, 0.3162, 0.6239], ["Lu", "4d", 0, 0.3569, 0.2664], ["Pd", "4d", 0, 0.2369, 0.9303], ["Te", "2a", 0, 0, 0.6585], ["Te", "2b", 0, 0.5, 0.7635]], "relaxed_in": "r²SCAN", "before_relaxation": {"source": "a measured one from the Crystallography Open Database", "space_group": "Imm2", "cell": {"a": 3.884, "b": 15.19, "c": 9.448}, "sites": [["Lu", "2a", 0, 0, 0], ["Lu", "4d", 0, 0.1304, 0.4164], ["Lu", "4d", 0, 0.3165, 0.6259], ["Lu", "4d", 0, 0.3563, 0.2649], ["Pd", "4d", 0, 0.2365, 0.9317], ["Te", "2a", 0, 0, 0.6603], ["Te", "2b", 0, 0.5, 0.7665]]}}, "notes_on_the_results": {"notes": ["Through its 1 to 3 Te, each Lu shares a face with 0 to 1 Lu, edges with 0 to 2 Lu, and corners with 7 to 16 Lu (Lu–Te–Lu 68 to 141°). That count leaves out Pd.", "The LuPd in the mixture lies 7 meV per atom below a measured form, which is in space group Pm-3m (COD 1523057).", "The relaxed crystal is itself among the listed phases, one from the Materials Project, and the Materials Project or the COD lists a sample in its space group.", "No lower state came from starting with parallel or opposed spins."]}, "run_times": {"relaxation_and_ground_state": ["r²SCAN single point, 19 runs (11 atoms): from 48 s (40 k-points, spin-polarised) to 3.4 min (135 k-points, spin-polarised, light settings) on 4 vCPUs, summing to 32 min.", "r²SCAN single point, 2 runs (11 atoms, 135 k-points, spin-polarised, light settings): 28 to 43 s each on 16 vCPUs.", "r²SCAN relaxation (11 atoms, 144 k-points, 5 steps): 76 s on 4 vCPUs (Intel Xeon 6975P-C).", "r²SCAN single point with band energies (11 atoms, 192 k-points, bands at 160 k-points): 2.5 min on 4 vCPUs (Intel Xeon Platinum 8488C).", "r²SCAN single point with density of states (11 atoms, 81 k-points, 648-point k-mesh for the density of states): 1.9 min on 4 vCPUs (Intel Xeon Platinum 8124M).", "r²SCAN+SOC single point with density of states (11 atoms, 81 k-points, 648-point k-mesh for the density of states): 6 s on one H100 GPU.", "Together these used 2.8 vCPU-hours and 6 s of an H100."]}}